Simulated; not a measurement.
{"property": "capture of carriers at a defect's level", "host": "monoclinic HfO₂", "formula": "HfO2", "space_group": "P2_1/c", "defect": "P on a site of O", "symbol": "P_O", "level": "(+6/+5)", "lies_on": "site 2 of O's 2 kinds (3 Hf at a mean 2.08 Å in the crystal)", "method": "Every value is calculated by DFT, and not measured, in our plane-wave PAW DFT code. Each is under its method's name: the screened hybrid HSE06; DD-r²SCAN, which is r²SCAN with a share of 1/ε∞ = 0.22 of unscreened exact exchange; the middle-range hybrid HISS; or plain r²SCAN, whose gap is too narrow. The cell has 144 sites, on r²SCAN's lattice, with one mean-value k-point and smooth cutoffs centred on 510 eV (HSE06 and HISS) and 540 eV (DD-r²SCAN and r²SCAN). Each charge's start came from a search of many sites, shapes and spins in r²SCAN and HSE06. HSE06 relaxed those starts. To find two states that a downhill path joins, one charge's structure is then given the other charge and relaxed. Each method relaxed both states at those spins, and followed each along the line through the minima, with closed shells kept unpolarised. Lower electronic states were searched for at both minima's structures, and not at the other points. The points take a looser SCF tolerance than the default, which moved a test's energy by under 0.2 meV. Where the carrier leaves its orbital on the defect, the difference of the two curves is extended as a straight line. Levels have Kumagai and Oba's correction (Phys. Rev. B 89, 195205), and count from that method's own band edges. The ions beyond the cell are added, as a second vibration that a point charge displaces, to the relaxation energies, Huang–Rhys factors, light, barriers and cross-sections. Cross-sections follow Alkauskas, Yan and Van de Walle (Phys. Rev. B 90, 075202), on each method's anharmonic curves. All take HSE06's electron–phonon coupling with the bands within 26 meV of the edge, uncorrected for the cell's charge, and a point charge's Sommerfeld factor at HSE06's harmonic mean mass. That analysis is by our own code. There is no spin–orbit coupling, dispersion term, vibrational entropy or narrowing of the gap by vibrations.", "lab_check": {"result": "This kind missed most of the marks that were set before it was compared with measurements. Only its levels passed. The figures are HSE06's, mostly for Si, Ge and GaN, and no gate oxide or silicon nitride was checked.", "levels": "Passed in HSE06 and DD-r²SCAN, and missed in the other two. 55 of 57 were found, and missed by 0.13 eV on average (10% of the gap), and by up to 0.67. DD-r²SCAN's missed by 0.13, HISS's by 0.18 and r²SCAN's by 0.28. Differences within a host missed by 0.14 eV, which is 90% of their mean size, though those over 0.2 eV had the right sign in 93% of pairs. The only three in oxides (Ga₂O₃ and ZnO) were all about 0.4 eV too shallow (34 to 71% of their depth). HSE06's gaps of GaN and AlN are 8% too narrow, and the other hybrids' 5 to 16% too wide. Oxides' gaps may be further off.", "relaxation_energies": "Missed. 20 were too large by 0.17 eV on average (53% of the measured mean), as an offset and not a factor, and the other hybrids' were larger still. In GaN about 0.07 eV of that comes from how the measured ones are defined. Changes within a host were good to 28%, and those over 0.1 eV had the right sign in 96% of pairs. Ten phonon energies were 37% too low, largely as they leave out the ions beyond the cell.", "light": "Missed. All 16 energies were too low, by 0.45 eV on average (17%; DD-r²SCAN's missed by 12% and HISS's by 11%) and by up to 1.3 in ZnO, though changes over 0.2 eV within a host all had the right sign. Ten widths in GaN were within 11% on average, but their order was unreliable.", "cross_sections": "Missed badly. 30 of 44 got a value. The 16 that release under three times their relaxation energy were off by a median factor of 10, and by up to 10⁵. The other 14 were off by a median factor of about 6,000, and by up to 10¹⁰ or more, nearly all too low, as were all 7 at attractive centres.", "barriers": "Missed. The cross-sections' own had a value for only 11, which missed by 0.02 eV on average, or as much as their size. Of the 16 classical barriers on the curves, 8 were under 0.1 eV, and the rest were 0.12 to 2.3 eV. So a high barrier or a small cross-section here doesn't show that the real capture is slow."}, "known_error": "A random sample, of 69 levels of 25 defects, was repeated in HSE06 in a cell about twice as large, at one k-point. In gaps over 2 eV the levels moved by 0.3% of the gap on average, the relaxation energies by 1.5% of their mean and the barriers by 5% of theirs. In narrower gaps those were 1.3%, 7% and 27%, the last mostly in a few cases. Cross-sections typically moved under twofold, but at worst by over 10⁵ (in Ge). By the later, fuller set of those repeats, about one in nine distances between the minima, and one in seven Huang–Rhys factors, moved by 10% or more. Searching 26 crossings in all coordinates changed their barriers by about 20% of their mean, and lowered 5 by over 0.1 eV. In a small cell, VASP's HSE06 repeated 172 sums of the two relaxation energies to 0.3% of their mean in the wider gaps, and to 0.5% in the narrower. In one more it ended in another electronic state, and was 55% higher. A barrier that rests on an extended curve is rough. Searching 47 defects again, with three times the random moves, found a state that was over 0.1 eV lower at 5 of their 154 stable charges (3%), all in oxides.", "definitions": "Q is the mass-weighted distance along the straight line from the higher charge's minimum (x = 0) to the lower's (x = 1). A charge's relaxation energy is its energy at the other's structure above its own minimum. Its phonon energy is from the cell's curvature along Q about that minimum, and its Huang–Rhys factor counts the phonons in its relaxation. A barrier on the curves is the least classical energy at which the two states meet, with the carrier at its band's edge. Tunnelling or a crossing off the line can make a real activation energy far lower, and a repulsive centre's field adds to it. Marcus's is (released − λ)²/4λ, for the mean relaxation energy λ, where the two are within twofold. A capture is inverted if it releases more than the final charge's relaxation energy. Light's energies are vertical ones, between the level and that band's edge. They're given where they lie in the gap and both charges keep the carrier on the defect, and don't show that it glows. A width is at half height, for a Gaussian. It takes one vibration along the line for all those in the cell, and so is narrower than they would give wherever soft and stiff ones both take part. A cross-section is for direct capture by many phonons alone, into one final structure, and is the coefficient over √(3kT/m), with the density-of-states mass. It leaves out capture through excited or hydrogen-like states, other vibrations, Auger capture and light, so a real one can be far larger. The carrier is taken to be in its band, though many oxides trap holes by themselves. A host's atom between the sites, with an empty site beside it, has sometimes just swung aside by about 1 Å, with its bonds whole. A small v is a vacancy.", "notes_with_values_in_HSE06_unless_they_name_another_method": ["In this host HSE06 traps a hole with no defect, about 0.11 eV from its band's edge. So a defect binds one only by as much as its level is deeper than that.", "Some of these results are doubtful; see the notes after them."], "band_gap_eV": {"HSE06": 5.72, "DD-r²SCAN": 6.58, "HISS": 6.58, "r²SCAN": 4.59}, "level_above_valence_band_eV": {"HSE06": 1.36, "DD-r²SCAN": 1.87, "HISS": 1.91, "r²SCAN": 0.59}, "distance_between_the_minima_u½Å": {"HSE06": 6.19, "DD-r²SCAN": 6.29, "HISS": 6.33, "r²SCAN": 6.1}, "longest_move_of_an_atom_Å": {"HSE06": 0.65, "DD-r²SCAN": 0.65, "HISS": 0.65, "r²SCAN": 0.64}, "part_of_each_relaxation_energy_from_ions_beyond_the_cell_eV": 0.28, "states": [{"charge": 6, "net_spin_μB": 1, "structure_in_HSE06": "One P lies between the sites, with 4 O at 1.57 to 1.61 Å and 1 Hf at 2.53 Å. A 3-fold site of O is empty, 2.32 Å from the P. Of the host's other atoms, these have drawn apart: Hf–O from 2.14 to 2.80 Å.", "relaxation_is_a_rough_one_from_an_extended_curve_in": "r²SCAN", "relaxation_energy_eV": {"HSE06": 2.11, "DD-r²SCAN": 2.24, "HISS": 2.39, "r²SCAN": 1.87}, "phonon_energy_meV": {"HSE06": 40, "DD-r²SCAN": 41, "HISS": 43, "r²SCAN": 38}, "Huang_Rhys_factor": {"HSE06": 49.0, "DD-r²SCAN": 51.0, "HISS": 53.0, "r²SCAN": 45.0}}, {"charge": 5, "net_spin_μB": 0, "structure_in_HSE06": "One P lies between the sites, with 3 O at 1.58 to 1.64 Å and 2 Hf at 2.48 to 2.84 Å. A 3-fold site of O is empty, 2.19 Å from the P. Of the host's other atoms, these have drawn apart: O–Hf from 2.16 to 2.87 Å.", "relaxation_energy_eV": {"HSE06": 2.22, "DD-r²SCAN": 2.3, "HISS": 2.42, "r²SCAN": 2.09}, "phonon_energy_meV": {"HSE06": 28, "DD-r²SCAN": 29, "HISS": 29, "r²SCAN": 27}, "Huang_Rhys_factor": {"HSE06": 72.0, "DD-r²SCAN": 74.0, "HISS": 77.0, "r²SCAN": 69.0}}], "electron_capture": {"reaction": "P_O(+6) + e⁻ → P_O(+5)", "centre": "attractive", "energy_released_eV": {"HSE06": 4.36, "DD-r²SCAN": 4.71, "HISS": 4.66, "r²SCAN": 4.0}, "barrier_on_the_curves_eV": {"HSE06": "over 2.5", "DD-r²SCAN": "over 2.5", "HISS": "over 2.5"}, "Marcus's_barrier_eV": {"HSE06": 0.56, "DD-r²SCAN": 0.65, "HISS": 0.53, "r²SCAN": 0.51}, "emitted_light_eV": {"HSE06": 2.14, "DD-r²SCAN": 2.4, "HISS": 2.24, "r²SCAN": 1.9}, "its_width_at_0_K_eV": {"HSE06": 0.44, "DD-r²SCAN": 0.44, "HISS": 0.44, "r²SCAN": 0.43}, "doubts_on_the_cross_section": "An attractive centre often captures much faster through its hydrogen-like states.", "direct_multiphonon_cross_section_at_300_K_cm²": {"HSE06": "under 1e-24", "DD-r²SCAN": "under 1e-24", "HISS": "under 1e-24", "r²SCAN": 8.8e-24}, "in_HSE06": {"coupling_eV_per_u½Å": 0.02, "coupling_taken_at": "P_O(+5)", "Sommerfeld_factor_at_300_K": 63.0}}, "hole_capture": {"reaction": "P_O(+5) + h⁺ → P_O(+6)", "centre": "repulsive", "energy_released_eV": {"HSE06": 1.36, "DD-r²SCAN": 1.87, "HISS": 1.91, "r²SCAN": 0.59}, "barrier_on_the_curves_eV": {"DD-r²SCAN": 0.04, "HISS": 0.06}, "Marcus's_barrier_eV": {"HSE06": 0.07, "DD-r²SCAN": 0.02, "HISS": 0.03, "r²SCAN": 0.24}, "absorbed_light_that_frees_the_carrier_eV": {"HSE06": 3.58, "DD-r²SCAN": 4.18, "HISS": 4.34, "r²SCAN": 2.68}, "doubts_on_the_cross_section": "In HSE06, DD-r²SCAN and HISS the curves cross close to the minimum at which the coupling was taken, where a coupling that is linear in the move vanishes, so the cross-section may be off tenfold or more, mostly by being too small. A point charge overstates the repulsion of so heavy or weakly screened a carrier.", "direct_multiphonon_cross_section_at_300_K_cm²": {"HSE06": "under 1e-24", "DD-r²SCAN": "under 1e-24", "HISS": "under 1e-24", "r²SCAN": "under 1e-24"}, "in_HSE06": {"coupling_eV_per_u½Å": 0.029, "coupling_taken_at": "P_O(+5)", "Sommerfeld_factor_at_300_K": 1.5e-11}}, "agreement_between_methods": {"the_level_lies": {"in the gap's lower half": "HSE06, DD-r²SCAN, HISS and r²SCAN"}, "the_lower_barrier_on_the_curves_is": {"the hole's": "HSE06, DD-r²SCAN, HISS and r²SCAN"}, "the_electron's_capture_is": {"inverted": "HSE06, DD-r²SCAN, HISS and r²SCAN"}, "the_hole's_capture_is": {"not inverted": "HSE06, DD-r²SCAN, HISS and r²SCAN"}, "range_of_λ_among_the_hybrids_as_percent_of_its_mean": 11}, "atoms_in_HSE06": {"orbital_that_takes_the_carrier": "By Löwdin's projections at x = 0.5 and one k-point, which can make like atoms differ, it has 30% on P1 (mostly p), 21% on O3 (mostly p), 13% on Hf3 (mostly d), 10% on O1 (mostly p) and 5% on O4 (mostly p), and 2% on the half of the atoms that is furthest from the defect.", "bonds_and_near_distances_that_change_most_Å_from_+6_to_+5": ["O3–P1 1.591 → 2.407", "Hf6–O1 2.796 → 2.338", "Hf5–O3 2.492 → 2.132", "O3–Hf3 2.388 → 2.152", "Hf4–O3 2.242 → 2.070", "O9–Hf4 2.065 → 2.195"], "columns": "atom | place at x = 0, in Å from the defect's middle | move to x = 1, in Å | moments at x = 0 and 1, in μB | Bader charges likewise", "nearest_atoms": ["P1 | 0.02 -1.08 -0.43 | -0.05 0.24 -0.21 | 0.28 0.00 | 3.24 2.36", "O1 | 0.34 0.00 -1.52 | -0.12 0.01 -0.43 | 0.10 0.00 | -1.53 -1.54", "O2 | 0.84 -2.23 -1.15 | 0.03 0.16 0.10 | 0.00 0.00 | -1.53 -1.53", "O3 | 0.59 -1.36 1.03 | -0.16 -0.34 0.53 | 0.12 0.00 | -1.52 -1.35", "O4 | -1.45 -1.74 -0.41 | 0.01 0.07 -0.11 | 0.07 0.00 | -1.53 -1.52", "Hf1 | 1.90 2.22 0.74 | -0.01 -0.02 0.00 | 0.02 0.00 | 2.74 2.74", "Hf2 | -0.89 1.90 -1.49 | -0.02 0.03 -0.05 | 0.03 0.00 | 2.75 2.74", "Hf3 | -1.55 -0.36 1.42 | 0.22 -0.10 0.02 | 0.22 0.00 | 2.55 2.64", "O5 | 0.92 2.64 -1.08 | -0.02 -0.03 0.00 | 0.00 0.00 | -1.36 -1.37", "O6 | -2.23 0.69 -0.34 | 0.10 0.01 0.01 | 0.04 0.00 | -1.42 -1.41", "O7 | -0.39 0.39 2.82 | 0.07 0.06 0.04 | 0.00 0.00 | -1.35 -1.34", "O8 | 0.48 3.50 1.45 | -0.01 0.00 0.00 | 0.00 0.00 | -1.36 -1.36", "Hf4 | 1.81 -3.21 0.71 | -0.07 0.11 0.07 | 0.01 0.00 | 2.78 2.79", "Hf5 | 1.33 -0.79 3.34 | -0.02 -0.09 -0.02 | 0.00 0.00 | 2.80 2.79", "Hf6 | -0.36 -0.55 -4.17 | 0.00 0.03 0.02 | 0.01 0.00 | 2.78 2.79", "O9 | 2.77 -4.57 -0.50 | -0.01 0.01 0.01 | 0.00 0.00 | -1.39 -1.40", "O10 | 0.08 -2.27 3.93 | -0.05 0.02 0.18 | 0.00 0.00 | -1.36 -1.35"]}, "curves_in_HSE06": {"columns": "x | Q in u½Å | the cell's energy in eV above its own minimum, of P_O(+6) | of P_O(+5). Brackets mark a point that the curve leaves out, as one charge's electrons are changing their state there or before it, and a dash one that wasn't obtained.", "points": ["-0.44 | -2.72 | 2.641 | 5.439", "-0.35 | -2.14 | 1.438 | 4.102", "-0.25 | -1.52 | 0.624 | 3.119", "-0.18 | -1.12 | 0.304 | 2.674", "0.00 | 0.00 | 0.000 | 1.933", "0.17 | 1.03 | 0.140 | 1.531", "0.33 | 2.06 | 0.418 | 1.146", "0.50 | 3.10 | 0.725 | 0.735", "0.67 | 4.13 | 1.049 | 0.360", "0.83 | 5.16 | 1.410 | 0.097", "1.00 | 6.19 | 1.822 | 0.000", "1.20 | 7.45 | (2.310) | 0.159", "1.39 | 8.63 | – | 0.612", "1.59 | 9.83 | – | 1.413", "1.78 | 11.05 | – | 2.618"]}, "host_crystal": {"primitive_cell_Å": ["5.1136 0.0000 -0.0068", "0.0000 5.1816 0.0000", "-0.8647 0.0000 5.2237"], "supercell_matrix": [[-1, 2, -1], [1, 2, 1], [2, -1, -1]], "nearest_image_Å": 12.4, "means_over_directions_in_r²SCAN": {"optical_permittivity": 4.55, "static_permittivity": 17.6, "mean_longitudinal_optical_phonon_meV": 83}, "masses_of_one_band_and_valley_in_HSE06": {"electron": {"density_of_states": 1.6, "harmonic_mean": 1.3}, "hole": {"density_of_states": 3.1, "harmonic_mean": 2.7}}}, "notes_on_the_results": {"notes_with_values_in_HSE06_unless_they_name_another_method": ["In P_O(+6), P has left its site.", "P_O(+6) is never the lowest charge (a negative U), by at least 1.01 eV: +7 and +5 are equal at 1.88 eV from the valence band's edge.", "This P_O(+5) lies 0.50 eV above the lowest that was found at that charge, and so is metastable. The level between the two charges' lowest states is at 0.86 eV from the valence band's edge.", "In P_O(+5), P has left its site.", "In HSE06, DD-r²SCAN, HISS and r²SCAN the charge correction of P_O(+6) is large or fits poorly, so the level is less sure.", "In HSE06, DD-r²SCAN, HISS and r²SCAN the charge correction of P_O(+5) is large or fits poorly, so the level is less sure.", "In HSE06, DD-r²SCAN and HISS the bound on the electron's barrier holds only on this straight line. Two parabolas with the mean relaxation energy would cross at under half that height, so a bent path may be far lower.", "In HSE06, DD-r²SCAN, HISS and r²SCAN an atom moves by over 0.6 Å, so one straight vibration describes the change only roughly."]}, "run_times": ["HSE06 relaxation and search for lower electronic states in our DFT code, 4 runs (144 atoms): 33 to 56 s each on one H200.", "HSE06 in our DFT code: both charges' relaxations, the points of both curves, and the searches for lower electronic states (144 atoms): 238 s on one H200.", "HSE06 relaxation of the perfect supercell, and band edges in the primitive cell, in our DFT code (144 atoms): 19 s on one H200.", "HSE06 electron–phonon couplings with the band edges in our DFT code (144 atoms): 152 s on one H200.", "DD-r²SCAN in our DFT code: both charges' relaxations, the points of both curves, and the searches for lower electronic states (144 atoms): 340 s on one H200.", "DD-r²SCAN relaxation of the perfect supercell, and band edges in the primitive cell, in our DFT code (144 atoms): 17 s on one H200.", "HISS in our DFT code: both charges' relaxations, the points of both curves, and the searches for lower electronic states (144 atoms): 366 s on one H200.", "HISS relaxation of the perfect supercell, and band edges in the primitive cell, in our DFT code (144 atoms): 49 s on one H200.", "r²SCAN in our DFT code: both charges' relaxations, the points of both curves, and the searches for lower electronic states (144 atoms): 2,159 s on 32 vCPUs (Intel Xeon).", "r²SCAN relaxation of the perfect supercell, and band edges in the primitive cell, in our DFT code (144 atoms): 20 s on 32 vCPUs (AMD EPYC)."]}